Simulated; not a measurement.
{"formula": "La2Ir3In5", "space_group": "Cmc2_1", "property": "plasma frequency and Fermi velocity", "method": {"name": "r²SCAN", "program": "The DFT code and BoltzTraP2 26.3.1", "known_error": "In our tests on 28 metals, its plasma frequencies missed the measured ones by 13% in the median and were mostly too high, most of all in the magnets Fe and FeSn, at 1.7 and 2.6 times the measured."}, "notes": ["BoltzTraP2 interpolated the bands from 600 irreducible k-points. The sums over the Fermi surface are at 300 K, without spin–orbit coupling. The plasma frequency is Drude's, unscreened. All electrons are taken to have one mean free path λ, which isn't calculated. Correlations that make electrons heavier are left out."], "structure": {"cell": {"a": 4.513, "b": 26.628, "c": 7.443}, "sites": [["La", "4a", 0, 0.0278, 0], ["La", "4a", 0, 0.3246, 0.1009], ["Ir", "4a", 0, 0.1099, 0.7661], ["Ir", "4a", 0, 0.2684, 0.6077], ["Ir", "4a", 0, 0.4539, 0.7875], ["In", "4a", 0, 0.0977, 0.3893], ["In", "4a", 0, 0.2067, 0.9073], ["In", "4a", 0, 0.2098, 0.3039], ["In", "4a", 0, 0.3713, 0.5485], ["In", "4a", 0, 0.4475, 0.1686]], "relaxed_in": "r²SCAN", "starting_structure": "a calculated one from the Alexandria database"}, "values": {"plasma_frequency_eV": 2.66, "rms_fermi_velocity_1e5_m_per_s": 3.33, "resistivity_times_mean_free_path_1e-16_ohm_m2": 25.0, "lowest_plasma_frequency_eV": 1.4, "highest_plasma_frequency_eV": 3.94, "resistivity_times_mean_free_path_along_best_axis_1e-16_ohm_m2": 12.3, "resistivity_times_mean_free_path_along_worst_axis_1e-16_ohm_m2": 71.6}, "ground_state": {"method": "r²SCAN", "program": "dft", "energy_above_hull_meV_per_atom": 29, "magnetic_order": "none"}, "notes_on_the_results": {"notes": ["The plasma frequency is 3.94 eV along a, 1.95 along c and 1.40 along b, with a root mean square of 2.66. On their own k-mesh, these sums have 0.55 states per eV and atom at the Fermi level.", "The resistivity times λ is 12.3 × 10⁻¹⁶ Ω m² along a, 40.4 along c and 71.6 along b, with a harmonic mean of 25.0."]}, "run_times": {"this_property": ["r²SCAN single point with band energies, 7 runs (20 atoms, 120 k-points): from 37 s (bands at 96 k-points) to 3.3 min (bands at 600 k-points) on 16 vCPUs, summing to 15 min.", "BoltzTraP2, band interpolation and Boltzmann transport, 4 runs (20 atoms): from 2 s (12 bands, 43 irreducible k-points) to 4 s (13 bands, 600 irreducible k-points) on 4 vCPUs (Intel Xeon), summing to 11 s.", "Together these used 3.9 vCPU-hours."]}}